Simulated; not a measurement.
{"formula": "SrMgAl", "space_group": "Imm2", "property": "Bader charges", "method": {"name": "r²SCAN, with Bader's analysis of the density", "program": "our DFT code", "known_error": "In our tests on over 100 crystals, our DFT code's and VASP's mean charges of an element differed by 0.01 e in the median, and by about 0.3 e at most, in perchlorates, where our DFT code's match a calculation with all the electrons."}, "notes": ["A Bader charge is not an oxidation state: in a salt it's usually smaller, and in an alloy it also counts how the atoms share the space.", "Our own script averages the atoms' charges, and gives any maximum of the density on a bond between two like atoms of a non-metal or metalloid to those atoms.", "Electrons between the atoms, as in an electride, count as an atom's unless the density has a maximum there."], "caution": "The crystal's structure or ground state is in some doubt; see the notes after the results.", "structure": {"cell": {"a": 5.039, "b": 7.972, "c": 8.578}, "sites": [["Sr", "2a", 0, 0, 0], ["Sr", "2b", 0, 0.5, 0.0844], ["Mg", "4d", 0, 0.2047, 0.382], ["Al", "4d", 0, 0.3209, 0.7121]], "relaxed_in": "r²SCAN", "starting_structure": "a calculated one from the Alexandria database"}, "values": {"mean_charges_e": {"Sr": 1.26, "Mg": 0.85, "Al": -2.1}, "mean_basin_volumes_Å3": {"Sr": 22.4, "Mg": 16.1, "Al": 47.6}}, "ground_state": {"method": "r²SCAN", "program": "our DFT code", "energy_above_hull_meV_per_atom": 50, "magnetic_order": "ferromagnetic", "kind_of_order_is_decided_in_this_method": false}, "notes_on_the_results": {"notes": ["The remaining notes are on the crystal's structure and ground state.", "Another structure of this formula, one from Alexandria in space group Imma, lies 15 meV per atom below the crystal.", "The magnetic order is undecided, since no order with opposed spins was tried. DFT often gives a metal weak moments that the real one lacks, so this one's may not be real."]}, "run_times": {"this_property": ["Our DFT code, r²SCAN single point with Bader charges (6 atoms, 576 k-points, spin-polarised): 33 s on 16 vCPUs (Intel Xeon)."]}}